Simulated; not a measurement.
{"formula": "CsAuGa2", "space_group": "Cmcm", "property": "orbital make-up of the electronic states", "method": {"name": "r²SCAN, with Löwdin's projections of the states", "program": "our DFT code", "known_error": "In our tests on 61 crystals, our DFT code and VASP agreed within 0.05 eV on a centre and 1 point on a share nine times in ten, but another choice of orbitals often changes a share by 10 to 60% of itself, and typically moves a centre by 0.1 eV, or by 0.3 for an early metal's d and 0.7 for a metal's p."}, "notes": ["Our DFT code projects the states on free atoms' orbitals, made orthogonal by Löwdin's method, and our own script averages over energy, so counts and shares are approximate.", "A shell's centre is the mean energy of the middle 80% of its filled states, over all its element's atoms, and its marks are the means around their 10% and 90% points. Its count includes its share of the bonds, so a formally empty shell has one too.", "Energies are from the Fermi level, and states are counted down to −12 eV, or −17 for Cs 5p, Ga 4s and Ga 4p. A shell may have gaps between its marks, so its centre is a mean and needn't be a level. Weight in a distant band can pull a mark far out, and the centre too.", "Densities of states are of both spins, and are converged to about 5%, except beside narrow peaks and in dips. Those at the Fermi level are averaged over about 0.1 eV, so beside a steep edge they take in its tail.", "The empty d shell of Cs isn't projected on, though those of Ca, Sr and Ba are. So the other atoms' figures take in part of that weight, and can read up to about a fifth higher than they would beside one of those three.", "The rest of the states lies in shells that aren't named, such as most elements' outer s, or in no orbital, as between the atoms. Most metals' empty p shells aren't projected on, so their neighbours' counts and shares take in part of that weight.", "These states are calculated without spin–orbit coupling, which would split Au 5d and Cs 5p."], "values": {"filled_shells": {"Cs 5p": {"electrons_per_atom": 5.9, "centre_eV": -10.11, "lower_mark_eV": -10.6, "upper_mark_eV": -9.5}, "Au 5d": {"electrons_per_atom": 9.6, "centre_eV": -5.18, "lower_mark_eV": -6.5, "upper_mark_eV": -4.0}, "Ga 4s": {"electrons_per_atom": 1.4, "centre_eV": -5.93, "lower_mark_eV": -9.3, "upper_mark_eV": -1.5}, "Ga 4p": {"electrons_per_atom": 2.2, "centre_eV": -3.09, "lower_mark_eV": -8.1, "upper_mark_eV": -0.4}}, "states_at_the_fermi_level_per_eV_per_atom": 0.48, "mean_states_per_eV_per_atom_in_ranges_from_the_fermi_level": {"−1.5 to 0 eV": 0.39, "−0.3 to 0 eV": 0.36, "0 to 0.3 eV": 0.48, "0 to 1.5 eV": 0.38}, "shares_at_the_fermi_level_percent": {"Ga 4p": 71, "Ga 4s": 9, "Au 5d": 6, "the rest": 13}, "states_at_the_fermi_level_per_eV_per_atom_of_its_element": {"Au 5d": 0.12, "Ga 4s": 0.088, "Ga 4p": 0.68}}, "structure": {"cell": {"a": 4.34, "b": 14.012, "c": 7.647}, "sites": [["Cs", "4c", 0, 0.0352, 0.25], ["Au", "4c", 0, 0.7701, 0.25], ["Ga", "8f", 0, 0.3057, 0.0641]], "relaxed_in": "r²SCAN", "starting_structure": "a calculated one from the Alexandria database"}, "ground_state": {"method": "r²SCAN", "program": "our DFT code", "energy_above_hull_meV_per_atom": 35, "magnetic_order": "none"}, "notes_on_the_results": {"notes": ["Within 1.5 eV of the Fermi level the density of states, per eV and atom and averaged over about 0.1 eV, is highest (0.48) at +0.05 eV. Within 1.5 eV of the Fermi level it is lowest (0.29) at +1.10 eV."]}, "run_times": {"this_property": ["Our DFT code, r²SCAN single point with density of states (8 atoms, 405 k-points, 2,304-point k-mesh for the density of states): 25 s on 16 vCPUs (AMD EPYC)."]}}